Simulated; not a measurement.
{"material": "amorphous In₇₃Zn₂₇ oxide", "family": "amorphous oxide semiconductors", "design": {"base": "In", "second": "Zn", "second_percent": 27, "third": null, "third_percent": 0, "fourth": null, "fourth_percent": 0}, "nominal_atomic_percent": {"In": 30.87, "O": 57.72, "Zn": 11.42}, "method": "One cell of this glass, which learned potentials quenched from the melt and DFT then relaxed. One cell's values scatter about the glass's. Springs kept the hot anions from pairing. So fast a quench leaves more disorder than a real glass has, and the composition may really crystallise or unmix. VASP then calculated the cells in r²SCAN+rVV10 at one k-point, without spin. A cell counts as relaxed if no force is over 0.15 eV/Å. A learned potential proposes how the ions follow a strain or a field, and directions in which it slides are pinned. That can leave one cell's modulus a fifth too high. The moduli are Voigt's averages, an upper bound. Neighbours are counted within 1.32 times the cation's usual distance to its three nearest anions, and their means are over the cations. The mean bond length averages each kind of bond's median. The formation energy is from the elements' crystals and molecules, whose runs had their own cutoff and k-meshes, with no correction. The electrons' responses are plain r²SCAN's. The spectrum is of independent electrons on a finer mesh, with the empty bands raised by HSE06's shift. Tauc's line is fitted where α is 30,000 to 200,000 per cm, and no gap is given where it ends well below the cells' lowest transitions. The index is at 633 nm, from ε∞ in a finite field, with that spectrum's dispersion.", "check_against_measurements": {"summary": "Against measurements on dense films and bulk glasses of oxides and oxynitrides, this method's mean error, and its root-mean-square error in a change, were: density 1% low and 5% (45 cases); Young's modulus 18% low and 21% (29 cases); index 1% high and 3% (34 cases); dielectric constant κ 3% low and 37% (76 cases); Tauc gap 13% low and 23% (31 cases, and 1 with no value). Over amorphous materials of all sorts, they were 1% high and 2% for 50 bond lengths, and 1% high and 13% for 53 coordination numbers. No formation energy or thermal conductivity was compared.", "properties": {"density": {"bar": "met", "least_change_taken_as_resolved": "12%"}, "Young's modulus": {"bar": "missed, with an error in a change of 21% (23% among films), against a bar of 11% and 64% for predicting no change", "least_change_taken_as_resolved": "26%"}, "refractive index": {"bar": "missed, with an error in a change of 4.1% among films, against a bar of 3.5% and 19% for predicting no change", "least_change_taken_as_resolved": "7%"}, "dielectric constant κ": {"bar": "missed, with an error in a change of 37% (45% among films), against a bar of 15% and 90% for predicting no change", "least_change_taken_as_resolved": "57%"}, "mean bond length": {"bar": "missed, with an error in a change of 2.7% among films, against a bar of 2% and 22% for predicting no change", "least_change_taken_as_resolved": "4%"}, "mean coordination number": {"bar": "missed, with an error in a change of 13% (15% among films), against a bar of 10% and 69% for predicting no change", "least_change_taken_as_resolved": "17%"}}}, "atoms_in_the_cell": {"In": 30, "O": 57, "Zn": 12}, "density_g_per_cm3": 6.502, "youngs_modulus_gpa": 109.066, "mean_coordination": 5.167, "mean_bond_length_angstrom": 2.113, "formation_energy_ev_per_atom": -1.712, "bulk_modulus_gpa": 118.216, "shear_modulus_gpa": 40.508, "failures": [], "structure_from_the_learned_potential": {"cubic_cell_side_angstrom": 10.981, "positions_angstrom": {"In": [[10.321, 1.262, 6.748], [4.827, 2.573, 9.127], [5.455, 7.718, 5.598], [2.629, 8.653, 10.352], [0.916, 5.876, 5.327], [5.774, 10.297, 3.175], [2.794, 6.871, 7.679], [8.055, 10.306, 5.922], [4.296, 2.512, 2.861], [2.078, 2.307, 5.187], [5.741, 5.98, 8.657], [8.553, 6.066, 9.938], [6.446, 5.636, 2.314], [3.698, 5.602, 0.129], [5.066, 1.379, 5.938], [5.161, 10.028, 8.195], [2.09, 10.974, 2.25], [8.767, 7.973, 4.064], [10.452, 9.414, 0.936], [10.809, 2.301, 3.196], [10.15, 1.492, 0.183], [8.643, 9.097, 9.184], [0.044, 8.815, 7.251], [2.733, 9.588, 5.519], [2.041, 0.897, 8.588], [7.293, 0.204, 0.079], [0.504, 3.93, 8.427], [0.552, 6.381, 10.661], [7.807, 3.315, 7.018], [1.844, 3.037, 0.327]], "O": [[9.035, 3.385, 3.247], [9.927, 9.242, 5.384], [10.375, 8.536, 2.765], [3.176, 4.14, 1.612], [1.588, 5.218, 7.165], [4.743, 6.003, 6.816], [5.983, 3.607, 2.286], [7.854, 4.95, 0.626], [2.214, 6.43, 3.685], [9.53, 7.601, 8.095], [2.219, 7.223, 0.842], [2.104, 2.005, 2.812], [5.186, 4.445, 9.997], [0.224, 1.041, 4.84], [0.563, 2.011, 9.733], [5.931, 1.322, 3.935], [7.456, 7.903, 5.944], [9.769, 7.766, 10.77], [4.381, 9.704, 10.19], [6.95, 10.249, 9.209], [1.303, 7.778, 9.024], [0.167, 5.779, 1.767], [8.26, 1.876, 0.788], [9.723, 3.055, 7.624], [4.093, 0.884, 7.981], [6.417, 9.73, 1.237], [7.661, 9.778, 3.887], [5.815, 2.85, 7.322], [6.038, 10.518, 6.357], [1.456, 10.366, 7.308], [8.254, 6.263, 3.029], [3.141, 1.746, 10.294], [4.172, 0.414, 2.059], [6.931, 7.435, 9.743], [1.565, 7.807, 6.118], [1.976, 4.73, 10.058], [7.15, 4.117, 5.196], [1.33, 2.303, 7.17], [4.468, 8.854, 4.093], [3.286, 0.57, 5.167], [9.821, 6.194, 5.354], [10.953, 3.145, 1.252], [9.496, 10.485, 7.649], [8.348, 1.482, 5.754], [4.059, 8.643, 7.015], [5.009, 6.866, 1.334], [1.732, 9.487, 3.622], [10.277, 4.999, 9.773], [5.309, 6.159, 4.081], [10.777, 0.382, 2.08], [1.471, 10.076, 0.396], [0.913, 3.937, 4.327], [3.989, 6.977, 9.474], [5.831, 1.686, 10.71], [9.336, 10.556, 10.618], [4.036, 3.178, 4.916], [7.658, 5.279, 8.042]], "Zn": [[8.551, 6.565, 6.825], [9.526, 4.717, 1.671], [10.878, 10.179, 3.992], [5.217, 4.654, 5.383], [1.05, 7.535, 2.583], [1.658, 4.801, 2.675], [3.92, 7.184, 3.082], [4.359, 0.42, 0.165], [6.87, 3.218, 0.589], [8.754, 4.925, 4.398], [7.511, 2.417, 4.013], [5.781, 8.3, 0.115]]}}, "structure_relaxed_by_dft": {"cubic_cell_side_angstrom": 10.95, "positions_angstrom": {"In": [[10.311, 1.226, 6.781], [4.766, 2.572, 9.063], [5.451, 7.717, 5.577], [2.621, 8.629, 10.326], [0.934, 5.835, 5.334], [5.767, 10.263, 3.158], [2.802, 6.844, 7.659], [8.029, 10.261, 5.929], [4.267, 2.505, 2.829], [2.073, 2.312, 5.23], [5.742, 5.953, 8.626], [8.555, 6.07, 9.874], [6.454, 5.654, 2.303], [3.708, 5.585, 0.138], [5.062, 1.364, 5.89], [5.142, 9.993, 8.158], [2.085, 10.929, 2.236], [8.77, 7.935, 4.081], [10.407, 9.402, 0.94], [10.767, 2.301, 3.2], [10.076, 1.517, 0.196], [8.602, 9.071, 9.172], [0.041, 8.753, 7.256], [2.714, 9.562, 5.501], [2.02, 0.848, 8.613], [7.247, 0.243, 0.064], [0.52, 3.901, 8.447], [0.565, 6.355, 10.677], [7.794, 3.236, 6.959], [1.842, 2.992, 0.407]], "O": [[9.013, 3.402, 3.227], [9.909, 9.222, 5.39], [10.335, 8.512, 2.761], [3.224, 4.15, 1.636], [1.623, 5.169, 7.166], [4.734, 5.986, 6.794], [6.015, 3.587, 2.296], [7.81, 4.997, 0.608], [2.233, 6.408, 3.708], [9.489, 7.533, 8.109], [2.242, 7.225, 0.873], [2.085, 2.018, 2.642], [5.216, 4.411, 9.994], [0.25, 1.06, 4.846], [0.541, 1.98, 9.727], [5.913, 1.322, 3.894], [7.446, 7.876, 5.971], [9.756, 7.75, 10.756], [4.371, 9.671, 10.152], [6.93, 10.272, 9.146], [1.299, 7.733, 9.009], [0.189, 5.774, 1.794], [8.184, 1.944, 0.766], [9.731, 3.081, 7.572], [4.062, 0.864, 7.936], [6.427, 9.709, 1.227], [7.629, 9.71, 3.891], [5.777, 2.849, 7.273], [5.988, 10.447, 6.293], [1.448, 10.324, 7.29], [8.266, 6.236, 3.034], [3.119, 1.744, 10.269], [4.161, 0.39, 2.05], [6.919, 7.445, 9.679], [1.555, 7.769, 6.103], [1.991, 4.689, 10.077], [7.124, 4.094, 5.163], [1.365, 2.283, 7.202], [4.444, 8.839, 4.073], [3.267, 0.574, 5.091], [9.816, 6.18, 5.357], [10.887, 3.154, 1.256], [9.51, 10.401, 7.685], [8.349, 1.415, 5.861], [4.032, 8.611, 6.996], [5.014, 6.86, 1.322], [1.715, 9.446, 3.601], [10.262, 4.971, 9.785], [5.323, 6.156, 4.062], [10.717, 0.378, 2.102], [1.457, 10.069, 0.369], [0.927, 3.907, 4.319], [3.997, 6.947, 9.454], [5.782, 1.698, 10.642], [9.271, 10.545, 10.614], [4.009, 3.174, 4.876], [7.635, 5.205, 8.028]], "Zn": [[8.52, 6.498, 6.821], [9.494, 4.734, 1.659], [10.818, 10.175, 3.977], [5.199, 4.644, 5.372], [1.07, 7.548, 2.628], [1.682, 4.799, 2.679], [3.917, 7.173, 3.062], [4.334, 0.415, 0.156], [6.784, 3.295, 0.463], [8.754, 4.9, 4.421], [7.313, 2.61, 3.691], [5.769, 8.286, 0.103]]}}, "run_times": ["melt and quench on the learned potential PET-MAD-S 1.6, 6 runs (97 to 99 atoms): 2,099 to 8,971 s each on 16 vCPUs (AMD EPYC, Intel Xeon).", "r²SCAN+rVV10 relaxation in VASP, 6 runs (97 to 99 atoms): 726 to 2,970 s each on 16 vCPUs (AMD EPYC).", "r²SCAN response to a field in VASP, 4 runs (97 atoms): 1,786 to 3,542 s each on 16 vCPUs (AMD EPYC).", "r²SCAN+rVV10 force constants in VASP, 4 runs (97 atoms): 1,324 to 1,796 s each on 16 vCPUs (AMD EPYC, Intel Xeon).", "r²SCAN+rVV10 elastic constants in VASP, 6 runs (97 to 99 atoms): 2,169 to 3,162 s each on 16 vCPUs (AMD EPYC, Intel Xeon).", "HSE06 levels in VASP, 4 runs (97 atoms): 224 to 611 s each on 16 vCPUs (AMD EPYC, Intel Xeon).", "r²SCAN optical spectrum in VASP, 4 runs (97 atoms): 1,102 to 2,479 s each on 16 vCPUs (AMD EPYC, Intel Xeon)."]}